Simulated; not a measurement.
{"formula": "TaC", "space_group": "Fm-3m", "property": "the elastic constants, and the bulk, shear and Young's moduli", "method": {"name": "small strains, starting from the crystal as relaxed in r²SCAN", "program": "VASP 6.6.1", "run_in": "r²SCAN", "as_run": ["VASP strained the relaxed crystal, in r²SCAN."], "in_general": "The cell is strained slightly along each independent direction, its atoms are relaxed, and the elastic constants are read from the stresses, in the ground state's own method and magnetic order. The moduli are Hill's means for a dense polycrystal at 0 K. They say how a perfect crystal gives at first, and nothing of when it yields or breaks. Our DFT code, VASP or ABINIT gives the forces and stresses, and our own scripts fit the constants to them. Outside our DFT code they also relax the atoms, and they correct VASP's stress for its cutoff."}, "notes": ["VASP strained the relaxed crystal, in r²SCAN."], "structure": {"cell": {"a": 4.462}, "sites": [["Ta", "4a", 0, 0, 0], ["C", "4b", 0.5, 0.5, 0.5]], "relaxed_in": "r²SCAN", "starting_structure": "a measured one from the Crystallography Open Database"}, "values": {"bulk_modulus_in_GPa": 342, "shear_modulus_in_GPa": 232, "Young's_modulus_in_GPa": 568}, "notes_on_the_results": {"notes": ["Elastic constants in GPa (atoms relaxed under strains of about 2%): C₁₁ = 755, C₁₂ = 136, C₄₄ = 191.", "A polycrystal, by Hill's mean: bulk modulus 342 GPa, shear modulus 232 GPa, Young's modulus 568 GPa, Poisson's ratio 0.22."]}, "run_times": {"this_calculation": ["The learned potential PET-OMat, finite-difference Hessian to precondition DFT's relaxation, 2 runs (2 atoms): 1 s each on 4 vCPUs (AMD EPYC).", "VASP, r²SCAN relaxation in a fixed cell for the elastic constants, 2 runs (2 atoms, 26×26×26 k-mesh, 1 step): 2.8 to 2.9 min each on 16 vCPUs (AMD EPYC).", "Together these used 91 vCPU-minutes."]}}